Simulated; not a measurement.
{"film": "amorphous In–Ga–Zn oxide (In:Ga:Zn = 1:3:6)", "defect": "an oxygen vacancy", "method": "Plane-wave PAW DFT in VASP 6.6.1, with the potentials In_d, Ga_d_GW, Zn, O and H, at 450 eV, in a periodic amorphous cell of about 72 metal atoms, made self-consistent at the one k-point (¼, ¼, ¼). Each run begins with a rough one in PBEsol, which in a charged cell gives a BRMIX warning, as it starts from neutral atoms. Every run is a single point at a structure that r²SCAN relaxed in our DFT code, in a cell that a learned potential had quenched. A defect's structure is a minimum from a search about one site. It needn't be the lowest there, nor its charge the stable one. The cell has one defect for about 100 O, and a uniform background cancels any charge. Its O are matched to the perfect film's by the least movement, which also names any vacant site, and a distance from the defect is from the nearest of that site and its H. r²SCAN and LAK are meta-GGAs, and HSE06 is a screened hybrid. A quadrupole coupling, as NMR sees it, is C_Q = eQV_zz/h, where V_zz is the largest principal value in size of the electric field gradient at the nucleus, with the atoms at rest and no spin. η is that tensor's asymmetry, from 0 to 1, and near 1 the sign of C_Q means little. Q is 2.85783 for ²H, −25.58 for ¹⁷O, 772 for ¹¹⁵In, 107 for ⁷¹Ga and 122 for ⁶⁷Zn, in mb (Pyykkö, Mol. Phys. 116, 1328, 2018), the last good to 8%. The cores are frozen, so their polarisation is left out. The atoms described are any H, any hydroxyl's O, the nearest metal to any H on metal and, where electrons are trapped, the nearby metal or pair of metals whose spheres gain most s electrons in r²SCAN. Beside an H, those must also match the metals that hold the electrons in our DFT code. If that leaves no O or no metal, the most changed one is added, which is that within 4 Å whose 1s level the defect moves most, up or down. In, Ga and Zn count as bonded to O within 2.65, 2.35 and 2.5 Å, and to H within 2.45, 2.2 and 2.25, and H to O within 1.3.", "film's_making": "The film is modelled by 8 cubic, periodic and stoichiometric cells of 154 atoms, with no surface and no hydrogen of their own. A learned potential cooled each from a melt, at 10 K/ps from 1,900 to 700 K, at no pressure. r²SCAN relaxed the cells to zero pressure, though a cube keeps a shear stress of about 1 GPa, and aged them: it put a vacancy (neutral, and +2) or a proton at each O, or a hydride beside each metal atom, relaxed, undid that and relaxed again, and kept any form that was over 0.04 eV lower with no O–O or metal–metal bond. A wider search can still find lower ones. A sputtered or ALD film isn't made so, and its structure may differ.", "known_errors": "Against PySCF's r²SCAN with all electrons in 11 small molecules, the gradients at In, Ga and Zn were on average 10 to 12% too small with the usual potentials, and 2 to 4% with semicore ones, which free the next s and p shells. With either they were about 4% too small at O, and 3% too large at H. In four cells of amorphous InGaZnO₄, semicore potentials raised In's by 10%, Ga's by 9% and Zn's by 4%. No value here is corrected for that. In five defects' cells with the usual potentials, a cutoff of 600 eV or four k-points moved an element's in r²SCAN by under 1% on average. No larger cell was tried, and no second code has repeated a film.", "lab_check": "Against seven measured couplings of Zn, Ga and O in crystalline oxides and hydroxides, r²SCAN's median miss was 20%, which misses our bar of 15%, LAK's 20% and HSE06's 18%. r²SCAN's were 20 to 26% too small at three Ga, 43% at the one Zn, and up to 17% too large at three O. With semicore potentials, which we tried afterwards, its median miss was 18%. We found none at In or H, or in a film.", "series": "Quadrupole couplings: oxygen vacancies in amorphous In–Ga–Zn oxide (In:Ga:Zn = 1:3:6)", "cell": {"name": "cell 8, site 110", "atoms_with_no_defect": "In7 Ga21 Zn42 O84", "side_Å": 12.48, "film's_density_g/cm³": 5.44}, "charge": "+2", "metals_about_the_vacant_site_in_the_perfect_film": "InZn3", "atoms_within_4_Å_of_the_defect_or_described_below,_by_their_numbers_in_this_cell,_xyz_in_Å": "the vacant site: 0.00 0.00 0.00; O 97: 1.46 0.13 -1.52; Zn 64: -0.20 1.23 -1.79; Zn 47: -0.50 -1.90 1.02; Zn 42: 2.12 -0.80 0.14; In 6: -1.14 1.44 1.49; O 108: -2.03 -0.42 1.23; O 144: 0.64 -2.36 -0.64; O 103: -1.72 1.75 -0.63; O 150: 1.21 -1.33 1.88; O 127: 0.84 2.32 1.43; Zn 38: -2.99 0.22 -0.49; In 3: 0.49 -1.67 -2.54; Zn 60: 1.78 0.83 2.43; O 130: -0.72 0.02 -3.24; O 80: 3.21 0.54 1.08; O 142: -2.71 -1.44 -1.60; O 124: -0.04 0.90 3.35; Zn 54: 1.32 3.29 -0.14; O 109: 0.22 3.16 -1.85; Zn 37: 2.85 1.34 -2.10; O 146: -2.06 -3.09 0.92", "about_this_form": ["The film doesn't go back once this defect is undone, so its changes include a lasting rearrangement."], "nuclei": [{"nucleus": "¹⁷O of atom 108", "is": "the most changed O within 4 Å", "neighbours_(and_how_many_O_each_metal_has)": "Zn at 2.04 Å (5 O), Zn at 2.07 Å (4 O), In at 2.08 Å (5 O), Zn at 2.15 Å (4 O)", "from_the_defect_Å": 2.41, "in_the_perfect_film": "Zn at 1.90 Å (4 O), Zn at 1.97 Å (4 O), In at 2.11 Å (6 O)", "moved_from_there_Å": 0.71, "in_the_perfect_film_in_r²SCAN": {"C_Q_MHz": 5.17, "η": 0.47}, "C_Q_MHz": {"r²SCAN": -2.33, "LAK": -2.14, "HSE06": -2.49}, "η": {"r²SCAN": 0.47, "LAK": 0.54, "HSE06": 0.44}}, {"nucleus": "¹¹⁵In of atom 6", "is": "the most changed metal within 4 Å", "neighbours": "O at 2.05, 2.08, 2.16, 2.22 and 2.22 Å; nearest metal Zn at 2.97 Å", "from_the_defect_Å": 2.37, "in_the_perfect_film": "O at 2.10, 2.11, 2.15, 2.20, 2.33 and 2.36 Å; nearest metal Zn at 2.94 Å", "moved_from_there_Å": 0.24, "in_the_perfect_film_in_r²SCAN": {"C_Q_MHz": -191, "η": 0.91}, "C_Q_MHz": {"r²SCAN": -272, "LAK": -269, "HSE06": -289}, "η": {"r²SCAN": 0.49, "LAK": 0.49, "HSE06": 0.49}}], "other_atoms_within_4_Å": {"columns": "the atom (and its neighbours), its distance from the defect in Å, C_Q in MHz in the perfect film in r²SCAN, the same here in r²SCAN, LAK and HSE06, and η here in r²SCAN", "rows": ["O 97 (InZn3) 2.11 1.74 1.68 1.54 1.74 0.30", "Zn 64 (4 O) 2.19 20.1 20.6 21.0 21.0 0.74", "Zn 47 (4 O) 2.21 -15.1 26.2 26.9 26.6 0.85", "Zn 42 (5 O, was 4 O) 2.28 23.9 13.5 13.7 13.3 0.45", "O 144 (InZn3, was InZn2) 2.52 4.97 4.79 4.54 4.95 0.67", "O 103 (InZn3) 2.53 -2.79 -1.54 -1.43 -1.63 0.12", "O 150 (GaZn3, was GaZn2) 2.61 -4.53 -3.88 -3.75 -3.99 0.91", "O 127 (In2Zn2) 2.85 -2.89 -2.35 -2.34 -2.40 0.63", "Zn 38 (4 O) 3.04 -18.9 20.0 20.2 20.4 0.94", "In 3 (5 O) 3.08 -378 -363 -358 -387 0.04", "Zn 60 (5 O, was 4 O) 3.13 33.3 23.7 24.2 23.9 0.81", "O 130 (InGaZn2) 3.32 1.98 2.10 2.01 2.03 0.61", "O 80 (GaZn3) 3.43 1.97 -2.23 -2.12 -2.34 0.94", "O 142 (Ga2Zn) 3.45 5.62 5.34 5.01 5.55 0.97", "O 124 (InGaZn) 3.47 3.27 2.95 2.82 3.04 0.87", "Zn 54 (4 O) 3.54 14.7 13.7 13.7 13.8 0.42", "O 109 (GaZn3) 3.67 -2.23 -1.87 -1.76 -1.99 0.29", "Zn 37 (4 O) 3.79 31.8 25.2 25.8 25.7 0.58", "O 146 (Ga2Zn2, was Ga2Zn) 3.83 5.35 5.07 4.82 5.22 0.47"]}, "run_times": ["r²SCAN ground state, with core levels and field gradients, in VASP, 2 runs (153 to 154 atoms): 424 to 494 s each on 16 vCPUs (AMD EPYC, Intel Xeon).", "LAK ground state, with core levels and field gradients, in VASP (153 atoms): 799 s on 16 vCPUs (AMD EPYC).", "HSE06 ground state, with core levels and field gradients, in VASP (153 atoms): 3,148 s on 16 vCPUs (AMD EPYC)."]}